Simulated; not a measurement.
{"formula": "Zr5Ga2Sn2", "space_group": "Cmce", "property": "plasma frequency and Fermi velocity", "method": {"name": "r²SCAN", "program": "The DFT code and BoltzTraP2 26.3.1", "known_error": "In our tests on 28 metals, its plasma frequencies missed the measured ones by 13% in the median and were mostly too high, most of all in the magnets Fe and FeSn, at 1.7 and 2.6 times the measured."}, "notes": ["BoltzTraP2 interpolated the bands from 654 irreducible k-points. The sums over the Fermi surface are at 300 K, without spin–orbit coupling. The plasma frequency is Drude's, unscreened. All electrons are taken to have one mean free path λ, which isn't calculated. Correlations that make electrons heavier are left out."], "values": {"plasma_frequency_eV": 2.33, "rms_fermi_velocity_1e5_m_per_s": 2.52, "resistivity_times_mean_free_path_1e-16_ohm_m2": 24.9, "lowest_plasma_frequency_eV": 1.46, "highest_plasma_frequency_eV": 2.86, "resistivity_times_mean_free_path_along_best_axis_1e-16_ohm_m2": 17.2, "resistivity_times_mean_free_path_along_worst_axis_1e-16_ohm_m2": 55.1}, "structure": {"cell": {"a": 14.257, "b": 7.433, "c": 7.384}, "sites": [["Zr", "4a", 0, 0, 0], ["Zr", "16g", 0.1259, 0.1735, 0.3253], ["Ga", "8f", 0, 0.1262, 0.625], ["Sn", "8d", 0.212, 0, 0]], "relaxed_in": "r²SCAN", "starting_structure": "a calculated one from the Alexandria database"}, "ground_state": {"method": "r²SCAN", "program": "dft", "energy_above_hull_meV_per_atom": 92, "magnetic_order": "none"}, "notes_on_the_results": {"notes": ["The plasma frequency is 2.86 eV along c, 2.46 along b and 1.46 along a, with a root mean square of 2.33. On their own k-mesh, these sums have 0.71 states per eV and atom at the Fermi level.", "The resistivity times λ is 17.2 × 10⁻¹⁶ Ω m² along c, 22.7 along b and 55.1 along a, with a harmonic mean of 24.9."]}, "run_times": {"this_property": ["r²SCAN single point with band energies, 7 runs (18 atoms, 128 k-points): from 21 s (bands at 42 k-points) to 1.9 min (bands at 654 k-points) on 16 vCPUs (Intel Xeon), summing to 8.7 min.", "BoltzTraP2, band interpolation and Boltzmann transport, 4 runs (18 atoms, 9 bands): from 2 s (42 irreducible k-points) to 4 s (654 irreducible k-points) on 4 vCPUs (Intel Xeon), summing to 11 s.", "Together these used 2.3 vCPU-hours."]}}